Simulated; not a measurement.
{"series": "adsorption of a growth species, as the crystal changes (reaction: GaCl(g) → GaCl*; face: (110); cover: none)", "what_changes": "the crystal", "about": "These values are gathered from the members' own records, and the series may have further members that aren't given here. A pair of members is compared in the methods that have both. The methods disagree on it if two put it in opposite orders, each by more than any stated margin, and it's otherwise too close to tell if one is within that margin. Signs are counted likewise. A percentage is null where the mean size is within the margin. Agreement between methods doesn't show that they're right.", "quantities": [{"quantity": "the adsorption energy, in eV", "methods_and_checks": ["Plane-wave PAW DFT on slabs in the DFT code, with no zero-point terms. A learned potential proposed the structures, r²SCAN+rVV10 converged them, and any other method is a single point on those. This sort of step hasn't been checked against measurements. Where 17 of our saddles' energies from the gas were set against experiments, mostly for small molecules on silicon and metals, r²SCAN+rVV10 was off by 0.38 eV on average (70% of their mean size), and too low in 16. On the same structures the error was 0.30 eV (55%) in rev-vdW-DF2, 0.28 eV (51%) in RPBE. RPBE has no dispersion term, so can put a state that dispersion binds, as it does a large adsorbed molecule, far too high. The methods' agreement is therefore also counted without it."], "members": [{"member": "AlSb", "r²SCAN+rVV10": -1.71, "HSE06-D3(BJ)": -1.83, "rev-vdW-DF2": -1.46, "RPBE": -0.84, "ωB97M-V": -1.46}, {"member": "GaAs", "r²SCAN+rVV10": -1.44, "HSE06-D3(BJ)": -1.53, "rev-vdW-DF2": -1.15, "RPBE": -0.45, "ωB97M-V": -1.16}, {"member": "GaSb", "r²SCAN+rVV10": -1.37, "HSE06-D3(BJ)": -1.48, "rev-vdW-DF2": -1.11, "RPBE": -0.45, "ωB97M-V": -1.07}, {"member": "InAs", "r²SCAN+rVV10": -1.41, "HSE06-D3(BJ)": -1.47, "rev-vdW-DF2": -1.12, "RPBE": -0.46, "ωB97M-V": -1.15}, {"member": "InSb", "r²SCAN+rVV10": -1.27, "HSE06-D3(BJ)": -1.35, "rev-vdW-DF2": -1.03, "RPBE": -0.42, "ωB97M-V": -1.01}], "agreement": {"margin": 0.03, "all methods but RPBE": {"on_each_member's_sign": {"agree": 5, "disagree": 0}, "on_each_pair's_order": {"agree": 8, "disagree": 0, "too_close_to_tell": 2}}, "all methods": {"on_each_member's_sign": {"agree": 5, "disagree": 0}, "on_each_pair's_order": {"agree": 5, "disagree": 0, "too_close_to_tell": 5}}, "HSE06-D3(BJ) against r²SCAN+rVV10": {"on_each_member's_sign": {"agree": 5, "disagree": 0}, "on_each_pair's_order": {"agree": 8, "disagree": 0, "too_close_to_tell": 2}, "mean_difference": -0.092, "mean_absolute_difference_as_percent_of_the_mean_size": 6.4, "mean_absolute_difference_in_changes_between_members_as_percent_of_their_mean_size": 15.8}, "rev-vdW-DF2 against r²SCAN+rVV10": {"on_each_member's_sign": {"agree": 5, "disagree": 0}, "on_each_pair's_order": {"agree": 8, "disagree": 0, "too_close_to_tell": 2}, "mean_difference": 0.266, "mean_absolute_difference_as_percent_of_the_mean_size": 18.5, "mean_absolute_difference_in_changes_between_members_as_percent_of_their_mean_size": 14.7}, "ωB97M-V against r²SCAN+rVV10": {"on_each_member's_sign": {"agree": 5, "disagree": 0}, "on_each_pair's_order": {"agree": 9, "disagree": 0, "too_close_to_tell": 1}, "mean_difference": 0.27, "mean_absolute_difference_as_percent_of_the_mean_size": 18.8, "mean_absolute_difference_in_changes_between_members_as_percent_of_their_mean_size": 12.6}, "RPBE against r²SCAN+rVV10": {"on_each_member's_sign": {"agree": 5, "disagree": 0}, "on_each_pair's_order": {"agree": 5, "disagree": 0, "too_close_to_tell": 5}, "mean_difference": 0.916, "mean_absolute_difference_as_percent_of_the_mean_size": 63.6, "mean_absolute_difference_in_changes_between_members_as_percent_of_their_mean_size": 37.9}}}]}